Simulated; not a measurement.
{"formula": "CrV5(PO4)6", "space_group": "P1", "property": "relaxed structure and formation energy", "method": {"name": "r²SCAN+U (U = 1 eV on Cr and 1 eV on V)", "program": "dft", "known_error": "On oxides and halides with a U in our tests, it missed measured formation enthalpies by 0.03 eV per atom and volumes by 1% on average. Its competing phases and elements may have used any of our builds. Put on one zero, their energies agreed within 0.13 meV per atom in nine of ten, but about one magnetic run in fifty ended in another state."}, "notes": ["A learned potential took the relaxation's first steps, and DFT finished it. No distortion of lower symmetry was looked for, except any that an order of spins or orbitals brings, so the crystal may be unstable against one.", "The hull is built from a list of measured and predicted phases of these elements, in the same method. Most of those were relaxed by a learned potential and then loosely by DFT, which in a few left the potential's cell as it was.", "The energies of the metals with a U, and of O₂, F₂ and Cl₂, each have a shift that is fitted to measured formation enthalpies.", "A label such as V1 counts that element's sites, in the structure's order.", "The formation energy is relative to Cr's fitted energy, V's fitted energy, black P (measured enthalpies usually start from red P or else from white P, which lies higher) and O₂'s fitted energy.", "In our tests on oxides, the gap in r²SCAN with a U missed measured ones by 0.5 eV on average, and was about as often too wide as too narrow.", "r²SCAN+U can choose the wrong magnetic order, or give one to a crystal that really has none.", "With a U, an order of the d orbitals can distort a crystal far more than it really does."], "caution": "Some of these results are doubtful; see the notes after them.", "values": {"formation_energy_eV_per_atom": -2.505, "energy_above_hull_meV_per_atom": 51, "band_gap_eV": 0.38, "gap_is_direct": true, "least_direct_gap_eV": 0.38, "density_g_per_cm3": 3.42, "volume_Å3_per_atom": 11.82, "magnetic_order": "ferrimagnetic", "kind_of_order_is_decided_in_this_method": false, "net_moment_μB_per_formula_unit": 1.0, "dimensions_of_bonding": 3, "is_polar": true, "nearest_neighbours_Å": {"P–O": 1.49, "V–O": 1.91, "Cr–O": 1.92}, "neighbours": {"Cr": "6 O at 1.92 to 2.04 Å [CrO₆ octahedron, angles 78 to 99°]", "V1, V3 and V4": "6 O at 1.91 to 2.09 Å [VO₆ octahedron, angles 77 to 100°]", "V2 and V5": "6 O at 2.02 to 2.12 Å [VO₆ octahedron, angles 75 to 105°]", "P1, P2, P3, P4, P5 and P6": "4 O at 1.49 to 1.58 Å", "O1, O5 and O20": "1 P at 1.50 Å and 1 Cr at 1.92 Å (P–O–Cr 151 to 153°)", "O2, O18 and O22": "1 P at 1.56 to 1.58 Å, 1 Cr at 2.00 to 2.04 Å and 1 V at 2.04 to 2.10 Å", "O3, O6, O7, O10, O11, O14, O15, O19 and O23": "1 P at 1.56 to 1.58 Å and 2 V at 2.02 to 2.12 Å", "O4, O8, O9, O12, O13, O16, O17, O21 and O24": "1 P at 1.49 to 1.51 Å and 1 V at 1.91 to 1.97 Å (P–O–V 150 to 153°)"}, "shortest_distances_of_other_pairs_Å": {"V–V": 2.84, "Cr–V": 2.85}, "lowest_mixture_of_other_formulas": [{"formula": "VPO4", "space_group": "Cmcm", "share_of_atoms": 0.833, "formation_energy_eV_per_atom": -2.574, "structure_is_from": "the Materials Project"}, {"formula": "CrPO4", "space_group": "Imma", "share_of_atoms": 0.167, "formation_energy_eV_per_atom": -2.47, "structure_is_from": "the Materials Project"}], "energy_above_that_mixture_meV_per_atom": 51}, "structure": {"cell": {"a": 8.265, "b": 8.365, "c": 8.374, "alpha": 61.35, "beta": 61.89, "gamma": 61.99}, "sites": [["Cr", "1a", 0, 0, 0], ["V", "1a", 0.216, 0.2179, 0.2186], ["V", "1a", 0.3589, 0.3593, 0.3588], ["V", "1a", 0.5031, 0.4996, 0.4993], ["V", "1a", 0.7154, 0.7188, 0.7183], ["V", "1a", 0.8577, 0.8574, 0.8603], ["P", "1a", 0.1097, 0.4016, 0.815], ["P", "1a", 0.3122, 0.9021, 0.6105], ["P", "1a", 0.4018, 0.8171, 0.1106], ["P", "1a", 0.6104, 0.3126, 0.9035], ["P", "1a", 0.814, 0.1076, 0.3983], ["P", "1a", 0.9057, 0.6114, 0.3155], ["O", "1a", 0.0374, 0.2471, 0.8551], ["O", "1a", 0.1055, 0.92, 0.7659], ["O", "1a", 0.1118, 0.4565, 0.3], ["O", "1a", 0.183, 0.3628, 0.9685], ["O", "1a", 0.2482, 0.855, 0.0373], ["O", "1a", 0.2639, 0.4205, 0.6105], ["O", "1a", 0.2971, 0.1063, 0.4551], ["O", "1a", 0.3513, 0.7481, 0.5419], ["O", "1a", 0.3623, 0.9677, 0.1839], ["O", "1a", 0.4215, 0.6109, 0.2638], ["O", "1a", 0.455, 0.2968, 0.1068], ["O", "1a", 0.4652, 0.8628, 0.6863], ["O", "1a", 0.5399, 0.3504, 0.7483], ["O", "1a", 0.6075, 0.2612, 0.4159], ["O", "1a", 0.609, 0.8023, 0.9555], ["O", "1a", 0.6825, 0.468, 0.8625], ["O", "1a", 0.7528, 0.5346, 0.3549], ["O", "1a", 0.7644, 0.1078, 0.9223], ["O", "1a", 0.7995, 0.953, 0.6027], ["O", "1a", 0.8541, 0.038, 0.2443], ["O", "1a", 0.8642, 0.6823, 0.4684], ["O", "1a", 0.9218, 0.7649, 0.1106], ["O", "1a", 0.9544, 0.6059, 0.7992], ["O", "1a", 0.9657, 0.1856, 0.3588]], "relaxed_in": "r²SCAN+U (U = 1 eV on Cr and 1 eV on V)", "before_relaxation": {"source": "a calculated one from the Alexandria database", "space_group": "R3", "cell": {"a": 8.612, "c": 20.935}, "sites": [["Cr", "3a", 0, 0, 0], ["V", "3a", 0, 0, 0.1418], ["V", "3a", 0, 0, 0.2859], ["V", "3a", 0, 0, 0.4997], ["V", "3a", 0, 0, 0.6416], ["V", "3a", 0, 0, 0.7862], ["P", "9b", 0.0011, 0.7071, 0.3923], ["P", "9b", 0.0022, 0.2924, 0.8933], ["O", "9b", 0.0018, 0.807, 0.3308], ["O", "9b", 0.0065, 0.8076, 0.4521], ["O", "9b", 0.0082, 0.199, 0.9534], ["O", "9b", 0.0143, 0.1849, 0.5656], ["O", "9b", 0.0149, 0.8321, 0.0647], ["O", "9b", 0.1406, 0.4735, 0.498], ["O", "9b", 0.1714, 0.6856, 0.386], ["O", "9b", 0.1733, 0.4837, 0.8861]]}}, "notes_on_the_results": {"notes": ["The crystal's relaxation began in space group R3 with 36 atoms in the primitive cell, and didn't keep that symmetry.", "Through its 6 O, Cr shares a face with 1 V, and corners with 6 P. Through their 6 O, V1, V3 and V4 each share a face with 1 V, and corners with 6 P. Through its 6 O, V2 shares faces with 2 V, and corners with 6 P. Through its 6 O, V5 shares faces with 1 Cr and 1 V, and corners with 6 P. Through its 4 O, each P shares corners with 1 Cr and 5 V.", "No other structure of this formula was found to lie lower.", "The magnetic order is undecided, since the lowest states are too close to rank with confidence.", "Against the structure on which the magnetic orders were first compared, the lowest one's relaxation strains the crystal by up to 1.1% and shifts atoms by up to 0.04 Å.", "Occupations of the d shells' natural orbitals, out of 1 for each spin, with U = 1 eV on Cr and 1 eV on V: Cr, majority 0.98, 0.97 × 2, 0.27 × 2 and minority 0.22 × 2, 0.10, 0.09, 0.08; V5, majority 0.99, 0.98, 0.23, 0.20, 0.15 and minority 0.19, 0.18, 0.09, 0.07, 0.05; V4, majority 0.98, 0.97, 0.24, 0.21, 0.14 and minority 0.20, 0.19, 0.11, 0.08, 0.07; V3, majority 0.98 × 2, 0.24, 0.20, 0.14 and minority 0.20, 0.19, 0.11, 0.07 × 2. Other sites are left out.", "The electrons with a U may settle in several states, and this is the lowest that a search found in this cell. The orbitals with a U have less symmetry than the starting structure, and the atoms were free to follow.", "The band gap is direct, at the zone-boundary point k = (0.5, 0, 0.5). Both edges of the gap belong to the minority spin. The valence bands are as high at a point near k = (0.28, 0.03, 0.54), to within 0.01 eV. The conduction bands are as low at Γ, to within 0.01 eV. Here k is in the reciprocal axes of the conventional cell."]}, "run_times": {"relaxation_and_ground_state": ["The learned potential PET-OMat, first guess at the structure, which DFT may not use (36 atoms): 14 s on 4 vCPUs (AMD EPYC).", "r²SCAN+U single point, 4 runs (36 atoms, 3×3×3 k-mesh, spin-polarised): 46 s to 17 min each on 16 vCPUs (AMD EPYC), summing to 36 min.", "r²SCAN+U search for the lowest filling of the orbitals, 3 runs (36 atoms, spin-polarised, light settings): from 83 s (8 k-points) to 31 min (9 k-points) on 4 vCPUs (AMD EPYC), summing to 44 min.", "r²SCAN+U single point, 63 runs: from 16 s (36 atoms, 3×3×3 k-mesh, light settings) to 4.7 min (72 atoms, 60 k-points, spin-polarised) on 16 vCPUs (AMD EPYC), summing to 51 min.", "r²SCAN+U relaxation, 12 runs (spin-polarised): from 2.3 min (36 atoms, 50 k-points, 7 steps) to 15 min (36 atoms, 5×5×5 k-mesh, 12 steps) on 16 vCPUs (AMD EPYC), summing to 62 min.", "r²SCAN+U single point with band energies, 2 runs (36 atoms, 120 k-points, spin-polarised): 2.2 min (bands at 38 k-points) and 4.6 min (bands at 230 k-points) on 16 vCPUs (AMD EPYC).", "Together these used 45 vCPU-hours."]}}